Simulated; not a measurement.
{"formula": "Ba4NiSbO8", "space_group": "Cmmm", "property": "band gap", "method": {"name": "HSE06, without phonons or spin–orbit coupling, but for the values that name the coupling", "program": "dft", "known_error": "In our tests on 44 magnetic insulators of 3d metals, HSE06 missed the measured gap, mostly an edge of absorption, by 0.7 eV on average, and was usually too wide."}, "notes": ["Whether the gap is direct is judged in the zone of the magnetic cell, which is twice as large as the crystal's primitive cell and folds its bands.", "That is with the moments along c, and is only an estimate, since a magnet's band edges may be other states in the two methods.", "The remaining notes are on the crystal's structure and ground state.", "r²SCAN+U can choose the wrong magnetic order, or give one to a crystal that really has none."], "structure": {"cell": {"a": 5.776, "b": 13.111, "c": 5.766}, "sites": [["Ba", "4i", 0, 0.3547, 0], ["Ba", "4j", 0, 0.1424, 0.5], ["Ni", "2a", 0, 0, 0], ["Sb", "2c", 0.5, 0, 0.5], ["O", "4i", 0, 0.1487, 0], ["O", "4j", 0, 0.3473, 0.5], ["O", "8o", 0.2557, 0, 0.2549]], "relaxed_in": "r²SCAN+U (U = 2.4 eV on Ni)", "starting_structure": "a calculated one, made by putting other elements into a structure from the Materials Project or the Crystallography Open Database and relaxing it with the learned potential PET-OMat"}, "values": {"band_gap_eV": 2.04, "gap_type": "indirect", "least_direct_gap_eV": 2.08, "band_gap_with_spin_orbit_eV": 2.04, "sizes_of_the_largest_moments_within_atomic_spheres_μB": {"Ni": 1.13, "O": 0.12}}, "ground_state": {"method": "r²SCAN+U", "program": "dft", "energy_above_hull_meV_per_atom": 0, "band_gap_eV": 0.77, "band_gap_with_spin_orbit_eV": 0.77, "magnetic_order": "antiferromagnetic"}, "notes_on_the_results": {"notes": ["Spin–orbit coupling doesn't change the gap in r²SCAN+U on this structure, and so is taken not to change HSE06's."]}, "run_times": {"this_property": ["HSE06 single point with band energies (28 atoms, 18 k-points, bands at 7 k-points, spin-polarised): 1.8 min on 16 vCPUs (AMD EPYC)."]}}